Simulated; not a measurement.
{"material": "amorphous Ti₀.₇Si₀.₃O₁.₂₂N₀.₅₂ on Ge", "family": "amorphous insulators on silicon, germanium and other cubic channels", "design": {"channel": "Ge", "host": "Ti", "guest": "Si", "share": 0.3, "nitrogen": 0.3}, "what": "band alignment of amorphous Ti₀.₇Si₀.₃O₁.₂₂N₀.₅₂ and Ge(001), as the mean of 10 stacks", "method": "A stack is periodic, with two abrupt interfaces on Ge(001), and has no native oxide, interlayer or hydrogen. No fixed charge is added. The insulator has just enough extra anions to take the electrons of the faces' cut bonds. The insulator was melted and quenched between the faces by the learned potential PET-MAD, with every mass set to 25 u, under restraints that keep the channel whole, its back bonds free of anions, the anions apart and the film unpolarised. Then r²SCAN relaxed it for up to about eight steps at one k-point, with the channel's inner planes held, and lined up the two sides by the potentials at their atoms. The insulator's edges are medians over 6 cells of the glass alone, which PET-MAD quenched and r²SCAN relaxed. They are from PBE0 with 1/ε∞ of exact exchange, in one snapshot of PET-MAD's zero-point and 300 K vibrations. The channel's edges are HSE06's at r²SCAN's lattice, with the valence edge raised as spin–orbit coupling raises r²SCAN's. The code is our DFT code, but for the channel's lattice and spin–orbit shift and the glass's ε∞, which are VASP's. VASP is version 6.6.1, in our patched build r9 for the channel, and our patched build r10 for the permittivity. Stacks and cells of the glass are tested by their structures, with limits of our own, and those that fail are left out of the means. A stack fails if no chain of bonds leads through its insulator, if it holds a molecule of N₂, or if it partly crystallised. A cell of the glass fails for either of the last two reasons, and also counts as partly crystallised if neighbouring cations' bond-order vectors q₆ overlap by over 0.5 on average. One with a bond between two anions is also run in r²SCAN on 2×2×2 k-points, and fails unless it has a gap of at least 0.5 eV there. Any that fail several tests are counted under only one. The method's own check against measurements was made without these tests. In 3 of the 6 cells of the glass that count, the conduction edge passes over a different number of empty levels in the snapshot than at rest, so its shift with the vibrations is partly a change of level. PET-MAD gives forces in two ways, as the gradient of its energy and by a quicker direct prediction, which needn't agree with it. The glass alone was quenched with the gradient. The stacks, and the glasses in the method's own check against measurements, were quenched with the direct forces. On average, the middles of the stacks' films are 95% as dense as the glass. In 4 of the 10 stacks that count, the potential bends inside the channel as if that had lost electrons to the film. The optical permittivity is from r²SCAN in VASP.", "check_against_measurements": {"summary": "This method failed its check, against internal photoemission from one group on 12 channels and photoemission from seven groups on silicon. Between channels, a change in the insulator's conduction edge over the channel's valence edge was 0.68 eV off (root mean square), where 0.5 was allowed and predicting no change gives 0.70. A change of insulator was 0.69 eV off for electrons, against 0.64, and 0.87 for holes, against 0.92. Without silica, both were about twice as far off as predicting no change. Against internal photoemission, the conduction edges of insulators other than silica lay 0.5 eV too low on silicon, on average, and 0.5 eV too high on germanium. Barriers for holes were 0.7 eV too high on average, and Al₂O₃'s and HfO₂'s on silicon 0.9 to 2.3 eV too high. Nine of the alloy channels weren't compared, SiGe among them. The channel's gap, which the barrier for electrons subtracts, is unchecked, as are the density, the permittivity and the bonds.", "properties": {}}, "caveats": ["The potential feels no long-range field, and it sets where the ions near the interface end up, and so the interface's dipole. Melting eight pairs again in r²SCAN moved their mean barriers by up to 0.7 eV, and the standard errors leave that out.", "A stack has a gap if r²SCAN gives it over 0.3 eV at its one k-point. The others are averaged in, and the mean is unsound if they are the majority.", "By our own rule, a cell is partly crystallised if its cations' strongest Bragg peak is over half a perfect crystal's. Glassy ones have 0.15 to 0.4 of it, and some lie between.", "The hybrid's gaps of these glasses can miss those of real films by about 2 eV either way. Silica's is 9.9 eV against a measured 8.9 (Afanas'ev and Stesmans, 2000)."], "percent_of_stacks_with_a_gap": 90.0, "channel_gap_ev": 0.618, "values": {"electron_barrier_ev": null, "hole_barrier_ev": null, "insulator_gap_ev": 3.845, "density_g_cm3": 3.204, "optical_permittivity": 4.787}, "standard_errors_of_sampling": {"electron_barrier_ev": null, "hole_barrier_ev": null, "insulator_gap_ev": 0.134, "density_g_cm3": 0.027, "optical_permittivity": 0.079}, "standard_deviation_between_stacks_ev": null, "with_the_glass_edges_from": {"r2scan": {"electron_barrier_ev": null, "hole_barrier_ev": null}, "hse06": {"electron_barrier_ev": null, "hole_barrier_ev": null}, "dielectric_dependent_pbe0_at_rest": {"electron_barrier_ev": null, "hole_barrier_ev": null}}, "tests_of_the_structures": {"stacks": {"calculated": 10, "passed": 10}, "cells_of_the_glass": {"calculated": 6, "passed": 6}}, "definitions": "The barrier for holes is the channel's valence edge less the insulator's, and that for electrons is the insulator's conduction edge less the channel's. By our own rule, the glass's valence edge passes over one filled level for every 20 anions, which in oxides usually puts it 0.2 to 0.7 eV under the highest, and with nitrogen can put it further. Its conduction edge passes over up to as many empty levels that are spread over fewer than ten atoms.", "notes_on_the_results": {"why_null": "Values of electron_barrier_ev, hole_barrier_ev and standard_deviation_between_stacks_ev that aren't known to be sound are left out."}, "run_times": ["r²SCAN and HSE06 on the channel's crystal in our DFT code (8 atoms): 44 s on 16 vCPUs (Intel Xeon).", "melt and quench of the insulator on the channel with PET-MAD, 10 runs (239 atoms): 668 to 1,342 s each on 16 vCPUs (AMD EPYC, Intel Xeon).", "r²SCAN relaxation of the stack in our DFT code, 10 runs (239 atoms): 258 to 755 s each on 16 vCPUs (AMD EPYC, Intel Xeon).", "melt, quench and vibrations of the glass with PET-MAD, on its energy's gradient, 6 runs (110 atoms): 3,798 to 5,255 s each on 4 vCPUs (AMD EPYC, Intel Xeon).", "r²SCAN relaxation of the glass in our DFT code, 6 runs (110 atoms): 140 to 404 s each on 16 vCPUs (AMD EPYC, Intel Xeon).", "levels of the glass in our DFT code, once with HSE06 and twice with dielectric-dependent PBE0, 6 runs (110 atoms): 355 to 1,153 s each on 16 vCPUs (AMD EPYC, Intel Xeon)."]}